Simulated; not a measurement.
{"formula": "Sc2Pt3Cu3", "space_group": "Pmmm", "property": "plasma frequency and Fermi velocity", "method": {"name": "r²SCAN", "program": "The DFT code and BoltzTraP2 26.3.1", "known_error": "In our tests on 28 metals, its plasma frequencies missed the measured ones by 13% in the median and were mostly too high, most of all in the magnets Fe and FeSn, at 1.7 and 2.6 times the measured."}, "notes": ["BoltzTraP2 interpolated the bands from 720 irreducible k-points. The sums over the Fermi surface are at 300 K, without spin–orbit coupling. The plasma frequency is Drude's, unscreened. All electrons are taken to have one mean free path λ, which isn't calculated. Correlations that make electrons heavier are left out."], "values": {"plasma_frequency_eV": 4.22, "rms_fermi_velocity_1e5_m_per_s": 4.73, "resistivity_times_mean_free_path_1e-16_ohm_m2": 14.3, "lowest_plasma_frequency_eV": 3.79, "highest_plasma_frequency_eV": 4.44, "resistivity_times_mean_free_path_along_best_axis_1e-16_ohm_m2": 12.9, "resistivity_times_mean_free_path_along_worst_axis_1e-16_ohm_m2": 17.6}, "structure": {"cell": {"a": 3.959, "b": 3.983, "c": 7.548}, "sites": [["Sc", "2q", 0, 0, 0.2476], ["Pt", "1b", 0.5, 0, 0], ["Pt", "1d", 0.5, 0, 0.5], ["Pt", "1e", 0, 0.5, 0], ["Cu", "1g", 0, 0.5, 0.5], ["Cu", "2t", 0.5, 0.5, 0.2534]], "relaxed_in": "r²SCAN", "starting_structure": "a calculated one from the Alexandria database"}, "ground_state": {"method": "r²SCAN", "program": "dft", "energy_above_hull_meV_per_atom": 80, "magnetic_order": "none"}, "notes_on_the_results": {"notes": ["The plasma frequency is 4.44 eV along a, 4.40 along c and 3.79 along b, with a root mean square of 4.22. On their own k-mesh, these sums have 0.45 states per eV and atom at the Fermi level.", "The resistivity times λ is 12.9 × 10⁻¹⁶ Ω m² along a, 13.2 along c and 17.6 along b, with a harmonic mean of 14.3."]}, "run_times": {"this_property": ["r²SCAN single point with band energies (8 atoms, 392 k-points, bands at 120 k-points): 33 s on 4 vCPUs (Intel Xeon).", "r²SCAN single point with band energies, 4 runs (8 atoms, 392 k-points): from 8 s (bands at 304 k-points) to 16 s (bands at 720 k-points) on 16 vCPUs (AMD EPYC), summing to 47 s.", "BoltzTraP2, band interpolation and Boltzmann transport, 3 runs (8 atoms, 5 bands): from 7 s (120 irreducible k-points) to 8 s (720 irreducible k-points) on 4 vCPUs (AMD EPYC), summing to 22 s.", "Together these used 16 vCPU-minutes."]}}